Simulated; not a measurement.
{"formula": "Y2Co2Ge2C", "space_group": "C2/m", "property": "orbital make-up of the electronic states", "method": {"name": "r²SCAN, with Löwdin's projections of the states", "program": "our DFT code", "known_error": "In our tests on 61 crystals, our DFT code and VASP agreed within 0.05 eV on a centre and 1 point on a share nine times in ten, but another choice of orbitals often changes a share by 10 to 60% of itself, and typically moves a centre by 0.1 eV, or by 0.3 for an early metal's d and 0.7 for a metal's p."}, "notes": ["Our DFT code projects the states on free atoms' orbitals, made orthogonal by Löwdin's method, and our own script averages over energy, so counts and shares are approximate.", "A shell's centre is the mean energy of the middle 80% of its filled states, over all its element's atoms, and its marks are the means around their 10% and 90% points. Its count includes its share of the bonds, so a formally empty shell has one too.", "Energies are from the Fermi level, and states are counted down to −12 eV, or −17 for Y 4d, Ge 4s, Ge 4p and C 2p. A shell may have gaps between its marks, so its centre is a mean and needn't be a level. Weight in a distant band can pull a mark far out, and the centre too.", "Densities of states are of both spins, and are converged to about 5%, except beside narrow peaks and in dips. Those at the Fermi level are averaged over about 0.1 eV, so beside a steep edge they take in its tail.", "The rest of the states lies in shells that aren't named, such as most elements' outer s, or in no orbital, as between the atoms. Most metals' empty p shells aren't projected on, so their neighbours' counts and shares take in part of that weight.", "The d shell of Y is wide enough to take in part of the neighbours' states, so its weight in the filled states and at the Fermi level can be too high.", "The remaining notes are on the crystal's structure and ground state.", "r²SCAN can give a metal moments that are too large, or that the real one lacks, and can choose the wrong order."], "structure": {"cell": {"a": 10.728, "b": 3.926, "c": 6.833, "beta": 128.71}, "sites": [["Y", "4i", 0.4411, 0, 0.7069], ["Co", "4i", 0.1918, 0, 0.0831], ["Ge", "4i", 0.1624, 0, 0.7061], ["C", "2a", 0, 0, 0]], "relaxed_in": "r²SCAN", "starting_structure": "a calculated one from the Open Quantum Materials Database"}, "values": {"filled_shells": {"Y 4d": {"electrons_per_atom": 2.1, "centre_eV": null, "lower_mark_eV": null, "upper_mark_eV": -0.4}, "Co 3d": {"electrons_per_atom": 7.8, "centre_eV": -2.44, "lower_mark_eV": -4.6, "upper_mark_eV": -0.8}, "Ge 4s": {"electrons_per_atom": 1.4, "centre_eV": -9.23, "lower_mark_eV": -10.3, "upper_mark_eV": -5.6}, "Ge 4p": {"electrons_per_atom": 3.0, "centre_eV": -3.27, "lower_mark_eV": -5.6, "upper_mark_eV": -1.2}, "C 2p": {"electrons_per_atom": 3.2, "centre_eV": -4.25, "lower_mark_eV": -5.4, "upper_mark_eV": -1.8}}, "states_at_the_fermi_level_per_eV_per_atom": 0.48, "mean_states_per_eV_per_atom_in_ranges_from_the_fermi_level": {"−1.5 to 0 eV": 0.59, "−0.3 to 0 eV": 0.48, "0 to 0.3 eV": 0.49, "0 to 1.5 eV": 0.53}, "shares_at_the_fermi_level_percent": {"Co 3d": 43, "Y 4d": 32, "Ge 4p": 14, "C 2p": 6, "Ge 4s": 1, "the rest": 4}, "states_at_the_fermi_level_per_eV_per_atom_of_its_element": {"Y 4d": 0.54, "Co 3d": 0.72, "Ge 4s": 0.017, "Ge 4p": 0.23, "C 2p": 0.22}}, "ground_state": {"method": "r²SCAN", "program": "our DFT code", "energy_above_hull_meV_per_atom": 0, "magnetic_order": "antiferromagnetic"}, "notes_on_the_results": {"notes": ["Part of Y 4d lies far down, among the s bands, which pull its lower mark down to −9.0 eV, and can pull its centre too, which comes out at −3.01 eV, so neither is given as a value.", "Within 1.5 eV of the Fermi level the density of states, per eV and atom and averaged over about 0.1 eV, is highest (1.16) at the lower end of that range. Within 1.5 eV of the Fermi level it is lowest (0.30) at the upper end of that range."]}, "run_times": {"this_property": ["Our DFT code, r²SCAN single point with density of states (14 atoms, 400 k-points, 2,268-point k-mesh for the density of states, spin-polarised): 2.0 min on 16 vCPUs (AMD EPYC)."]}}